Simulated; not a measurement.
{"formula": "HfNi2Si2", "space_group": "I4/mmm", "property": "electron–phonon coupling and superconductivity", "method": {"name": "Harmonic phonons and their coupling to the electrons by linear response in r²SCAN, without spin–orbit coupling, and then the isotropic Eliashberg equations, with an assumed μ* of 0.13, the conventional value (arXiv:cond-mat/9604124), which we take at the phonons' root mean square energy", "program": "dft", "known_error": "In our tests on 39 superconductors it gave 0.3 to 5.5 times the measured transition temperature, and typically 1.3 times, on 20 its λ was typically 1.5 times the value inferred from experiment, and a few metals that hardly superconduct, or don't, got transitions of up to 12 K."}, "notes": ["The mesh of phonons stands for a supercell 11 Å wide. The electrons' smearing of 0.4 eV, with which the phonons were calculated, can hide a weak charge-density wave. For the sums over the Fermi surface, the phonons and their coupling were interpolated onto a much denser mesh.", "A transition temperature of zero means that none was found down to 0.1 K."], "caution": "Some of these results are doubtful; see the notes after them.", "structure": {"cell": {"a": 3.727, "c": 9.607}, "sites": [["Hf", "2a", 0, 0, 0], ["Ni", "4d", 0, 0.5, 0.25], ["Si", "4e", 0, 0, 0.3802]], "relaxed_in": "r²SCAN", "starting_structure": "a calculated one from the Materials Project"}, "values": {"electron_phonon_coupling_lambda": 0.3, "lambda_by_the_element_that_moves": {"Hf": 0.1, "Ni": 0.14, "Si": 0.07}, "three_lowest_branches_share_of_lambda_percent": 31, "most_strongly_coupled_share_of_the_zone_that_gives_half_of_lambda_percent": 43, "superconducting_temperature_K": 0.0, "superconducting_temperature_at_other_mu_star_K": {"0.10": 0.1, "0.16": 0}, "superconducting_temperature_anisotropic_K": 0.0, "sommerfeld_coefficient_with_phonon_enhancement_mJ_per_K2_per_mol_of_formula_units": 7.1, "states_of_both_spins_at_fermi_level_per_eV_per_atom": 0.46, "plasma_energy_eV": 5.5, "root_mean_square_fermi_speed_1e6_m_per_s": 0.58, "coupling_weighted_logarithmic_mean_phonon_energy_meV": 19, "coupling_weighted_root_mean_square_phonon_energy_meV": 26, "lambda_times_mean_square_phonon_energy_meV2": 200, "phonon_energy_below_which_half_of_lambda_lies_meV": 17, "highest_phonon_energy_meV": 64}, "ground_state": {"method": "r²SCAN", "program": "dft", "energy_above_hull_meV_per_atom": 0, "magnetic_order": "none"}, "notes_on_the_results": {"notes": ["With an eighth of the points on the mesh for the Fermi surface, λ comes out within 1%. The full mesh's density of states is within 3% of the converged one. The phonons' own mesh wasn't refined. The phonons were calculated directly at none of the wavevectors that would double the primitive cell, so an instability there could be missed."]}, "run_times": {"this_property": ["r²SCAN single point, 2 runs (5 atoms): 5 s (147 k-points) and 7 s (1,600 k-points) on 4 vCPUs.", "r²SCAN relaxation (5 atoms, 576 k-points, 3 steps): 24 s on 4 vCPUs (AMD EPYC 7R43).", "r²SCAN DFPT electron–phonon coupling with its ground state, Boltzmann resistivity and Eliashberg equations (5 atoms, 9×9×9 k-mesh, 3×3×3 q-mesh, 22×22×22 fine k- and q-mesh): 13 min on 60 vCPUs (Intel Xeon).", "Together these used 13 vCPU-hours."]}}